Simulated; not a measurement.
{"formula": "SrPt2Al2", "space_group": "I4/mmm", "property": "orbital make-up of the electronic states", "method": {"name": "r²SCAN, with Löwdin's projections of the states", "program": "our DFT code", "known_error": "In our tests on 61 crystals, our DFT code and VASP agreed within 0.05 eV on a centre and 1 point on a share nine times in ten, but another choice of orbitals often changes a share by 10 to 60% of itself, and typically moves a centre by 0.1 eV, or by 0.3 for an early metal's d and 0.7 for a metal's p."}, "notes": ["Our DFT code projects the states on free atoms' orbitals, made orthogonal by Löwdin's method, and our own script averages over energy, so counts and shares are approximate.", "A shell's centre is the mean energy of the middle 80% of its filled states, over all its element's atoms, and its marks are the means around their 10% and 90% points. Its count includes its share of the bonds, so a formally empty shell has one too.", "Energies are from the Fermi level, and states are counted down to −12 eV, or −17 for Al 3p. A shell may have gaps between its marks, so its centre is a mean and needn't be a level. Weight in a distant band can pull a mark far out, and the centre too.", "Densities of states are of both spins, and are converged to about 5%, except beside narrow peaks and in dips. Those at the Fermi level are averaged over about 0.1 eV, so beside a steep edge they take in its tail.", "The rest of the states lies in shells that aren't named, such as most elements' outer s, or in no orbital, as between the atoms. Most metals' empty p shells aren't projected on, so their neighbours' counts and shares take in part of that weight.", "The empty d shell of Sr is projected on for the shares, and not for the counts.", "The d shell of Sr is wide enough to take in part of the neighbours' states, so its weight at the Fermi level can be too high.", "These states are calculated without spin–orbit coupling, which would split Pt 5d."], "structure": {"cell": {"a": 4.183, "c": 11.329}, "sites": [["Sr", "2a", 0, 0, 0], ["Pt", "4e", 0, 0, 0.3743], ["Al", "4d", 0, 0.5, 0.25]], "relaxed_in": "r²SCAN", "starting_structure": "a calculated one from the Open Quantum Materials Database"}, "values": {"filled_shells": {"Pt 5d": {"electrons_per_atom": 9.2, "centre_eV": -3.77, "lower_mark_eV": -5.1, "upper_mark_eV": -2.4}, "Al 3p": {"electrons_per_atom": 2.1, "centre_eV": -3.84, "lower_mark_eV": -7.3, "upper_mark_eV": -0.4}}, "states_at_the_fermi_level_per_eV_per_atom": 0.41, "mean_states_per_eV_per_atom_in_ranges_from_the_fermi_level": {"−1.5 to 0 eV": 0.39, "−0.3 to 0 eV": 0.42, "0 to 0.3 eV": 0.43, "0 to 1.5 eV": 0.45}, "shares_at_the_fermi_level_percent": {"Al 3p": 39, "Pt 5d": 21, "Sr 4d": 18, "the rest": 22}, "states_at_the_fermi_level_per_eV_per_atom_of_its_element": {"Sr 4d": 0.37, "Pt 5d": 0.21, "Al 3p": 0.4}}, "ground_state": {"method": "r²SCAN", "program": "our DFT code", "energy_above_hull_meV_per_atom": 0, "magnetic_order": "none"}, "notes_on_the_results": {"notes": ["Within 1.5 eV of the Fermi level the density of states, per eV and atom and averaged over about 0.1 eV, is highest (0.50) at +1.10 eV. Within 1.5 eV of the Fermi level it is lowest (0.32) at the lower end of that range."]}, "run_times": {"this_property": ["Our DFT code, r²SCAN single point with density of states, 2 runs (5 atoms, 9×9×9 k-mesh, 17×17×17 k-mesh for the density of states): 25 to 30 s each on 4 vCPUs (AMD EPYC).", "Of these, the runs added for the analysis of the shells (methods run: r²SCAN) used 1.7 vCPU-minutes.", "Of these, the runs added for the analysis of the Fermi level (methods run: r²SCAN) used 2.0 vCPU-minutes.", "A calculation may also rest on runs that weren't added for it."]}}